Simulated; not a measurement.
{"formula": "NaSi3BO8", "space_group": "P-1", "property": "relaxed structure and ground state", "method": {"name": "MS2", "program": "VASP 6.6.1", "in_general": "The crystal is relaxed with density functional theory in VASP, a plane-wave PAW code, using MS2, a meta-GGA functional, with spin. DFT starts from a learned potential's guess (PET-MAD or PET-OMat) where that lies near the starting structure, and from the starting structure too where the guess goes far. A few collinear magnetic orders are tried wherever a moment survives, and the relaxation keeps the starting symmetry unless such an order lowers it. All this is at 0 K, for perfectly ordered crystals, without zero-point energy, spin–orbit coupling, a Hubbard U or long-range dispersion forces. VASP gives the energies, forces and stresses, and our own optimiser moves the atoms and the cell, with the stress corrected for the finite cutoff. In our tests, runs on one structure settled in states up to 0.17 eV per atom apart, and volumes were up to 8% too small."}, "values": {"volume_Å3_per_atom": 11.3, "density_g_per_cm3": 2.78, "formation_energy_eV_per_atom": -2.683, "band_gap_eV": 5.7, "least_direct_gap_eV": 5.81, "magnetic_order": "none"}, "structure": {"cell": {"a": 6.81, "b": 7.179, "c": 7.437, "alpha": 115.17, "beta": 100.76, "gamma": 106.93}, "sites": [["Na", "2i", 0.1313, 0.2643, 0.2492], ["Si", "2i", 0.2094, 0.8163, 0.1977], ["Si", "2i", 0.3206, 0.8044, 0.6017], ["Si", "2i", 0.3551, 0.5491, 0.8214], ["B", "2i", 0.2219, 0.174, 0.8522], ["O", "2i", 0.0036, 0.1421, 0.8722], ["O", "2i", 0.2025, 0.7062, 0.3491], ["O", "2i", 0.2127, 0.9437, 0.7497], ["O", "2i", 0.2348, 0.6519, 0.9831], ["O", "2i", 0.2721, 0.2812, 0.7302], ["O", "2i", 0.2758, 0.5722, 0.6112], ["O", "2i", 0.3813, 0.3097, 0.0734], ["O", "2i", 0.4167, 0.0627, 0.3281]], "relaxed_in": "MS2", "starting_structure": "a measured one from the Crystallography Open Database", "before_relaxation": {"space_group": "P-1", "cell": {"a": 6.808, "b": 7.206, "c": 7.439, "alpha": 115.3, "beta": 100.71, "gamma": 106.94}, "sites": [["Na", "2i", 0.133, 0.2657, 0.2507], ["Si", "2i", 0.2097, 0.8155, 0.1962], ["Si", "2i", 0.3203, 0.8046, 0.601], ["Si", "2i", 0.3544, 0.5492, 0.8202], ["B", "2i", 0.2215, 0.1737, 0.8505], ["O", "2i", 0.0037, 0.144, 0.8714], ["O", "2i", 0.206, 0.7088, 0.3492], ["O", "2i", 0.2116, 0.9438, 0.746], ["O", "2i", 0.2336, 0.651, 0.9812], ["O", "2i", 0.2733, 0.2833, 0.7303], ["O", "2i", 0.2757, 0.5744, 0.6118], ["O", "2i", 0.3829, 0.309, 0.0718], ["O", "2i", 0.4171, 0.0601, 0.3241]]}}, "measured": ["Measured at an unlisted temperature: a = 6.808 Å, b = 7.206 Å, c = 7.439 Å, α = 115.30°, β = 100.71° and γ = 106.94° (Fleet, American Mineralogist 77, 76, 1992; COD 9001401). The relaxed volume is 0.2% smaller. In the measured cell, the relaxed fractional coordinates put every atom within 0.03 Å of its measured place."], "notes_on_the_results": {"notes": ["Relaxed NaSi₃BO₈: space group P-1, 26 atoms in the primitive cell, 11.30 Å³ per atom, 2.78 g/cm³", "Neighbours: Na has 7 O (5 at 2.36 to 2.46 and 2 at 2.80 to 2.85 Å) [1 more O at 3.12 Å]. Si1, Si2 and Si3 have 4 O at 1.60 to 1.65 Å [SiO₄ tetrahedron, angles 102 to 115°]. B has 4 O (1 at 1.45, 1 at 1.47 and 2 at 1.48 Å). O1 has 1 B at 1.48 Å, 1 Si at 1.60 Å (B–O–Si 142°) and 2 Na at 2.44 and 2.46 Å. O2 and O8 have 2 Si at 1.62 to 1.63 Å (134 to 145° apart) and 1 Na at 2.80 to 2.85 Å. O3 and O7 have 1 B at 1.47 to 1.48 Å, 1 Si at 1.60 to 1.61 Å (B–O–Si 134 to 139°) and 1 Na at 2.36 to 2.39 Å. O4 has 2 Si at 1.61 and 1.62 Å (159° apart). O5 has 1 B at 1.45 Å and 1 Si at 1.61 Å (B–O–Si 124°). O6 has 2 Si at 1.64 and 1.65 Å (128° apart) and 1 Na at 2.40 Å. The shortest Si–Si distance is 2.96 Å, Na–B 2.97 Å, Na–Si 3.28 Å and Na–Na 3.60 Å.", "Formation energy: −2.683 eV per atom, from bcc Na (space group Im-3m), Si (space group Fd-3m), α-rhombohedral B (space group R-3m) and O₂ molecules.", "Magnetism: no moments survive from a start with parallel spins.", "Band gap (MS2): 5.70 eV, indirect, from the zone-boundary point k = (0.5, −0.5, 0) to Γ. The least direct gap is 5.81 eV, at Γ. Here k is in the reciprocal axes of the conventional cell."]}, "run_times": {"this_calculation": ["The learned potential PET-MAD, first guess at the structure, which DFT may not use (26 atoms): 19 s on 4 vCPUs (Intel Xeon).", "VASP, MS2 single point, 2 runs (26 atoms): 3.8 min (80 k-points) and 4.2 min (3×3×3 k-mesh, spin-polarised, light settings) on 16 vCPUs.", "The learned potential PET-OMat, finite-difference Hessian to precondition DFT's relaxation (26 atoms): 16 s on 4 vCPUs (AMD EPYC).", "VASP, MS2 relaxation (26 atoms, 3×3×3 k-mesh, 3 steps): 6.0 min on 16 vCPUs (AMD EPYC).", "VASP, MS2 single point with band energies (26 atoms, 36 k-points, bands at 184 k-points): 17 min on 16 vCPUs (Intel Xeon).", "Together these used 8.2 vCPU-hours."]}}